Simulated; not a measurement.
{"material": "amorphous SiO₂/largely crystalline HfO₂ with an oxide layer of 50% Ba and 50% Tl, at 10.9×10¹⁴ cations/cm²", "family": "thinner and thicker dipole layers between amorphous silica and largely crystalline hafnia", "design": {"dopant": "Tl", "codopant": "Ba", "share": 50, "cations": 12}, "added_cations_1e14_per_cm2": {"Ba": 5.44, "Tl": 5.44}, "method": "Learned potentials made this structure. NEP89 quenched the two films, and PET-MAD relaxed them, and then, with every mass set to 25 u, melted the middle of the stack at 5000 K, held it at 3200 K for 4.5 ps, cooled it to 1400 K in 9 ps and then to 100 K, and relaxed it. r²SCAN at 500 eV (PAW, Γ point, dipole correction) then relaxed it for up to 12 steps, towards 0.12 eV/Å. Atoms tagged 0 stayed where the potentials put them, and those tagged 2 moved as one body. The undoped stacks' and crystalline oxides' values were calculated beforehand in the DFT code, with the same PAW files. A threshold shift is the vacuum step of a blank, which is the same stack with a layer of HfO₂, less this stack's. The blank's layer has as many cations as this one. What HSE06 adds to the blank is taken from a blank with eight. No cell was tested for whether bonds still join the silica to the hafnia.", "check_against_measurements": "At this dose the method failed its check. With La, Al and Y, mean shifts from the blank were 0.37 V off, where predicting no shift gives 0.29, though the three came out in the measured order. From the stack with no layer, which wasn't the check's zero, they were 0.20 V off. The measured values were interpolated or scaled from other doses, and the other elements and quantities are unchecked at this one. No measured shift was compared for Ba. No measured shift was compared for Tl.", "limits": "There is no silicon channel, gate metal or fixed charge, and the layer was put at the interface by hand. The potentials have no explicit long-range electrostatics. PET-MAD's energies favour large dipoles more than r²SCAN's do, so it probably exaggerates differences between layers. The slab's free faces can set its gap. The melt's height is fixed by an assumed volume for each oxide, which the added thickness mostly repeats.", "note": "This is one small glass. Its step scatters from glass to glass by 0.6 to 1.2 V, depending on the layer, so only the mean of many is a prediction. A state's shares are as the DFT code divides it among the atoms, and another division would give other shares.", "zero_of_the_shifts": "The blank only adds HfO₂ to HfO₂, which should shift nothing, yet its vacuum step lies 0.41 ± 0.05 V from that of the stack with no layer, for an unknown cause. So the zero of these shifts is unsure by about that much, and those from the blank were mostly more negative than the measured ones.", "threshold_shift_of_all_cells_V": {"mean": -1.543, "standard_error": 0.081, "cells": 124, "mean_from_the_stack_with_no_layer": -1.138}, "r2SCAN": {"vacuum_step_hafnia_less_silica_eV": 0.341, "slab_gap_eV": 2.333, "highest_filled_state_shares": {"O": 0.56, "Si": 0.0, "Hf": 0.04, "Ba": 0.02, "Tl": 0.38}, "lowest_empty_state_shares": {"O": 0.27, "Si": 0.01, "Hf": 0.02, "Ba": 0.12, "Tl": 0.59}, "threshold_shift_V": -1.389, "largest_force_left_eV_per_angstrom": 0.812, "dopants": {"Ba": {"effective_coordination_number": 4.89, "oxygen_bond_angstrom": 2.666, "share_of_its_oxygens_on_Si": 0.12, "share_of_its_oxygens_on_Hf": 0.88}, "Tl": {"effective_coordination_number": 2.84, "oxygen_bond_angstrom": 2.499, "share_of_its_oxygens_on_Si": 0.38, "share_of_its_oxygens_on_Hf": 0.62}}, "Si_O_Si_bridges": 46, "oxygens_on_one_Si": 4, "O_O_bonds": 0}, "structure_from_the_learned_potentials": {"cell_angstrom": [10.5, 10.5, 31.0], "elements": "O O Si O O Si O O O O Si Si O Si O O Si Si Si O Si O O O Si Si O O O O Si Si O O O O Si O O O O O Si O Si Si O Si O O O O Si O O O O O O O O Si O Si Si Si O O Si O O O O O Hf O O O O O O Hf Hf Hf Hf O Hf Hf O O O O O O O Hf O Hf O O O O O O Hf O Hf Hf O O Hf O Hf O O O O O Hf Hf Hf O O Hf O O O Hf O O O Hf Hf O O Hf O O O O Hf Hf O O O O Ba Tl Tl Ba O O Ba O Tl Tl O Ba Ba O Tl Ba Tl O O", "tags": "100111001101111001110010100101000110100000010100001100010110011111110101211221212111122111112222212112211222112221221111111122221112212212112222111111111111111111111", "positions_angstrom": [[0.389, 6.973, 9.666], [4.109, 6.675, 7.441], [1.584, 4.051, 7.965], [2.721, 7.806, 10.462], [4.504, 4.166, 10.894], [0.648, 5.594, 10.483], [2.352, 7.379, 5.688], [8.678, 5.124, 7.582], [3.341, 1.942, 10.201], [8.915, 3.238, 9.626], [1.629, 8.667, 6.409], [8.351, 4.713, 11.819], [3.217, 10.224, 14.639], [1.403, 8.226, 9.59], [6.594, 10.093, 12.244], [1.655, 8.47, 8.035], [7.398, 9.168, 8.498], [2.704, 9.72, 13.256], [7.936, 10.258, 11.304], [1.443, 0.112, 12.635], [3.836, 0.393, 6.266], [2.869, 3.189, 7.497], [9.276, 4.068, 19.958], [0.127, 3.354, 7.8], [2.666, 7.084, 11.972], [7.943, 5.652, 6.218], [7.91, 9.407, 5.398], [2.122, 8.198, 13.038], [6.96, 10.434, 7.577], [4.05, 6.526, 12.461], [5.672, 6.67, 7.861], [6.789, 10.482, 5.957], [5.194, 10.15, 5.716], [0.727, 9.548, 10.265], [0.005, 1.507, 10.964], [5.534, 3.272, 6.623], [0.328, 10.498, 11.5], [0.074, 8.82, 5.921], [6.182, 8.06, 8.557], [6.534, 6.389, 6.53], [7.602, 4.289, 5.345], [2.514, 9.981, 6.014], [3.943, 3.288, 6.267], [5.28, 0.219, 10.081], [9.007, 8.393, 6.123], [5.141, 0.281, 11.706], [3.984, 0.674, 7.872], [2.973, 6.073, 6.435], [8.116, 2.613, 7.248], [3.692, 1.853, 5.513], [9.652, 5.256, 10.998], [1.467, 4.505, 9.575], [9.042, 3.619, 8.096], [3.614, 4.779, 5.613], [7.008, 1.477, 5.312], [2.71, 3.204, 12.643], [8.846, 6.849, 5.571], [1.497, 5.942, 11.827], [7.886, 1.256, 10.768], [8.65, 8.45, 7.722], [5.913, 5.393, 8.829], [4.538, 1.409, 9.217], [9.333, 9.989, 12.091], [9.108, 2.298, 10.892], [3.758, 2.838, 11.553], [5.769, 4.136, 9.884], [7.032, 4.505, 10.848], [5.633, 2.671, 9.15], [7.038, 2.917, 6.082], [7.822, 9.258, 10.052], [1.665, 5.462, 7.187], [4.976, 1.816, 12.194], [0.419, 5.958, 25.681], [1.394, 3.721, 20.661], [3.116, 4.374, 21.505], [8.06, 7.699, 23.673], [5.339, 0.704, 23.868], [1.069, 8.332, 16.175], [8.104, 2.447, 25.627], [9.25, 9.589, 21.965], [0.414, 2.458, 25.686], [10.389, 9.381, 20.323], [3.178, 7.697, 21.414], [10.488, 2.378, 20.407], [4.852, 5.942, 18.51], [0.412, 9.46, 25.688], [6.812, 4.198, 25.254], [0.118, 5.723, 20.403], [6.599, 10.078, 20.625], [6.418, 7.03, 17.831], [3.999, 9.493, 22.037], [4.246, 5.979, 22.103], [8.06, 4.196, 23.669], [8.104, 9.444, 25.633], [5.339, 4.203, 23.864], [1.562, 7.709, 25.259], [0.089, 0.706, 23.87], [7.828, 0.703, 21.565], [2.81, 7.715, 23.672], [1.044, 0.76, 20.956], [6.762, 5.128, 20.24], [8.06, 0.695, 23.674], [5.339, 7.706, 23.866], [6.842, 2.436, 21.403], [9.332, 1.004, 17.815], [0.087, 7.708, 23.872], [4.224, 2.454, 24.153], [6.81, 7.699, 25.257], [1.627, 4.892, 15.553], [3.79, 2.459, 21.976], [1.56, 0.708, 25.262], [8.109, 5.943, 25.628], [9.475, 2.453, 24.156], [9.332, 2.444, 22.063], [5.663, 2.452, 25.681], [2.855, 9.46, 25.632], [1.787, 8.855, 20.538], [3.925, 4.484, 19.721], [7.918, 4.157, 21.494], [9.591, 8.652, 16.484], [1.318, 6.375, 16.794], [0.229, 2.266, 18.33], [4.483, 7.546, 19.929], [3.02, 0.649, 21.327], [2.81, 4.206, 23.668], [2.86, 5.958, 25.623], [2.857, 2.461, 25.63], [9.477, 5.952, 24.155], [0.752, 5.484, 18.471], [9.256, 5.711, 22.016], [3.269, 6.409, 17.376], [9.473, 9.455, 24.159], [6.808, 0.698, 25.259], [5.432, 4.365, 17.447], [5.666, 5.952, 25.678], [4.227, 5.955, 24.15], [1.816, 6.131, 21.347], [0.089, 4.203, 23.87], [9.808, 7.495, 20.067], [9.066, 0.847, 19.911], [1.564, 4.206, 25.257], [4.222, 9.456, 24.157], [5.662, 9.451, 25.685], [2.81, 0.712, 23.675], [7.944, 8.826, 15.366], [3.989, 9.782, 12.184], [7.41, 0.71, 14.998], [5.938, 7.526, 15.613], [3.975, 4.806, 14.624], [7.083, 7.588, 21.221], [8.832, 3.185, 12.231], [3.618, 1.01, 19.542], [5.7, 2.436, 19.16], [9.732, 0.247, 16.006], [2.268, 10.296, 16.781], [5.246, 9.473, 18.637], [9.681, 9.485, 18.317], [6.16, 7.2, 11.723], [2.462, 3.4, 17.906], [7.917, 5.714, 12.956], [0.874, 2.902, 14.16], [8.075, 4.948, 17.692], [9.908, 7.026, 13.786], [7.674, 1.839, 17.276], [9.663, 6.638, 16.483]]}, "structure_after_r2SCAN": {"cell_angstrom": [10.5, 10.5, 31.0], "elements": "O O Si O O Si O O O O Si Si O Si O O Si Si Si O Si O O O Si Si O O O O Si Si O O O O Si O O O O O Si O Si Si O Si O O O O Si O O O O O O O O Si O Si Si Si O O Si O O O O O Hf O O O O O O Hf Hf Hf Hf O Hf Hf O O O O O O O Hf O Hf O O O O O O Hf O Hf Hf O O Hf O Hf O O O O O Hf Hf Hf O O Hf O O O Hf O O O Hf Hf O O Hf O O O O Hf Hf O O O O Ba Tl Tl Ba O O Ba O Tl Tl O Ba Ba O Tl Ba Tl O O", "tags": "100111001101111001110010100101000110100000010100001100010110011111110101211221212111122111112222212112211222112221221111111122221112212212112222111111111111111111111", "positions_angstrom": [[0.408, 6.942, 9.716], [4.109, 6.675, 7.441], [1.584, 4.051, 7.965], [2.711, 7.956, 10.423], [4.532, 4.18, 10.937], [0.749, 5.584, 10.545], [2.352, 7.379, 5.688], [8.678, 5.124, 7.582], [3.351, 1.971, 10.186], [8.944, 3.266, 9.629], [1.629, 8.667, 6.409], [8.397, 4.687, 11.887], [2.924, 10.271, 14.721], [1.356, 8.243, 9.591], [6.559, 10.113, 12.214], [1.655, 8.47, 8.035], [7.398, 9.168, 8.498], [2.622, 9.74, 13.287], [7.9, 10.262, 11.283], [1.339, 0.053, 12.637], [3.836, 0.393, 6.266], [2.869, 3.189, 7.497], [8.154, 4.72, 20.048], [0.127, 3.354, 7.8], [2.867, 7.172, 11.876], [7.943, 5.652, 6.218], [7.91, 9.407, 5.398], [2.247, 8.165, 13.052], [6.96, 10.434, 7.577], [4.341, 6.789, 12.206], [5.672, 6.67, 7.861], [6.789, 10.482, 5.957], [5.194, 10.15, 5.716], [0.631, 9.557, 10.219], [-0.011, 1.506, 10.932], [5.534, 3.272, 6.623], [0.257, 10.489, 11.471], [0.074, 8.82, 5.921], [6.182, 8.06, 8.557], [6.534, 6.389, 6.53], [7.602, 4.289, 5.345], [2.514, 9.981, 6.014], [3.943, 3.288, 6.267], [5.225, 0.203, 10.065], [9.007, 8.393, 6.123], [5.115, 0.277, 11.681], [3.984, 0.674, 7.872], [2.973, 6.073, 6.435], [8.116, 2.613, 7.248], [3.692, 1.853, 5.513], [9.809, 5.173, 11.182], [1.492, 4.497, 9.565], [9.042, 3.619, 8.096], [3.614, 4.779, 5.613], [7.008, 1.477, 5.312], [2.707, 3.118, 12.616], [8.846, 6.849, 5.571], [1.738, 5.96, 11.773], [7.868, 1.258, 10.731], [8.65, 8.45, 7.722], [5.913, 5.393, 8.829], [4.553, 1.442, 9.216], [9.282, 10.006, 12.09], [9.086, 2.293, 10.881], [3.789, 2.849, 11.545], [5.808, 4.196, 9.946], [7.11, 4.51, 10.866], [5.645, 2.703, 9.179], [7.038, 2.917, 6.082], [7.851, 9.294, 10.019], [1.665, 5.462, 7.187], [5.03, 1.831, 12.167], [-0.701, 6.546, 25.775], [0.293, 4.317, 20.693], [1.995, 4.935, 21.613], [6.939, 8.287, 23.766], [4.218, 1.292, 23.961], [0.437, 9.005, 16.175], [6.983, 3.035, 25.721], [8.151, 10.19, 22.011], [-0.707, 3.046, 25.78], [9.304, 9.987, 20.369], [2.052, 8.275, 21.58], [9.363, 2.99, 20.461], [4.045, 6.447, 18.919], [-0.708, 10.049, 25.781], [5.691, 4.787, 25.348], [-0.978, 6.352, 20.549], [5.496, 10.72, 20.697], [5.61, 7.565, 18.293], [2.882, 10.081, 22.133], [3.112, 6.545, 22.194], [6.939, 4.784, 23.763], [6.983, 10.032, 25.726], [4.218, 4.792, 23.958], [0.441, 8.297, 25.352], [-1.032, 1.294, 23.964], [6.757, 1.309, 21.65], [1.689, 8.303, 23.765], [-0.055, 1.382, 20.973], [5.586, 5.759, 20.424], [6.939, 1.284, 23.768], [4.218, 8.295, 23.96], [5.773, 3.037, 21.384], [8.326, 1.567, 17.833], [-1.034, 8.296, 23.965], [3.103, 3.042, 24.247], [5.689, 8.287, 25.351], [0.875, 5.648, 15.785], [2.66, 3.032, 22.074], [0.439, 1.297, 25.355], [6.988, 6.531, 25.721], [8.354, 3.041, 24.25], [8.216, 3.04, 22.123], [4.542, 3.04, 25.775], [1.734, 10.048, 25.726], [0.677, 9.423, 20.643], [2.905, 4.943, 19.848], [6.803, 4.753, 21.603], [8.935, 9.377, 16.372], [0.553, 7.097, 17.063], [-0.923, 2.961, 18.381], [3.393, 8.113, 20.097], [1.898, 1.237, 21.466], [1.69, 4.795, 23.762], [1.739, 6.547, 25.716], [1.737, 3.05, 25.724], [8.356, 6.541, 24.249], [-0.246, 6.164, 18.629], [8.135, 6.319, 22.101], [2.491, 7.007, 17.611], [8.352, 10.044, 24.252], [5.688, 1.287, 25.352], [4.552, 5.003, 17.567], [4.546, 6.54, 25.772], [3.106, 6.544, 24.244], [0.691, 6.703, 21.517], [-1.032, 4.792, 23.964], [8.698, 8.102, 20.112], [7.977, 1.409, 19.931], [0.444, 4.794, 25.35], [3.102, 10.044, 24.251], [4.541, 10.04, 25.779], [1.689, 1.301, 23.769], [7.315, 9.434, 15.23], [3.955, 9.91, 12.328], [6.846, 1.432, 14.734], [4.875, 8.787, 16.357], [3.472, 5.87, 15.486], [6.085, 8.234, 21.318], [8.808, 3.114, 12.254], [2.591, 1.493, 19.666], [4.699, 2.927, 19.131], [8.996, 0.969, 16.018], [1.636, 11.031, 16.435], [3.945, 10.081, 19.001], [8.801, 10.073, 18.265], [6.45, 7.434, 13.264], [1.367, 3.989, 18.054], [8.02, 5.541, 13.157], [0.854, 3.224, 13.948], [7.307, 5.741, 17.762], [10.163, 7.006, 13.928], [6.66, 2.26, 17.158], [8.934, 7.372, 16.509]]}, "run_times": ["melt and quench of 2 cells with the learned potential PET-MAD, 64 runs (165 atoms): 3,746 to 5,618 s each on 4 vCPUs (AMD EPYC).", "r²SCAN relaxation, 124 runs (165 atoms): 135 to 843 s each on 16 vCPUs (AMD EPYC, Intel Xeon).", "HSE06 single point, 4 runs (165 atoms): 507 to 550 s each on 16 vCPUs (AMD EPYC)."]}